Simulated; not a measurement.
{"formula": "YTeBr", "space_group": "Pmmn", "property": "relaxed structure and formation energy", "method": {"name": "r²SCAN+rVV10", "program": "dft", "known_error": "On layered crystals in our tests, it missed measured formation enthalpies by 0.08 eV per atom and volumes by 1.9% on average. Its competing phases and elements may have used any of our builds. Put on one zero, their energies agreed within 0.13 meV per atom in nine of ten, but about one magnetic run in fifty ended in another state."}, "notes": ["The values with spin–orbit coupling rest on a further run, with no atom moved. All the others leave it out.", "The hull is built from a list of measured and predicted phases of these elements, in the same method. Most of those were relaxed by a learned potential and then loosely by DFT, which in a few left the potential's cell as it was.", "In our tests the cohesive energies of 22 transition metals missed by 0.4 eV per atom on average, and a compound carries its elements' errors in proportion.", "The formation energy is relative to hcp Y (ferromagnetic in r²SCAN+rVV10, unlike the real metal; the moments lower that metal by about 40 meV per Y atom), trigonal Te and solid Br₂.", "Our list of phases has no other structure of this formula, so none was compared.", "The gap in r²SCAN+rVV10 is typically 20 to 30% too narrow, by our tests.", "With spin–orbit coupling a gap in r²SCAN+rVV10 is usually too narrow, so it needn't be nearer the real one than the gap without."], "structure": {"origin_choice": 2, "cell": {"a": 4.213, "b": 6.079, "c": 8.118}, "sites": [["Y", "2a", 0.25, 0.25, 0.1492], ["Te", "2b", 0.25, 0.75, 0.1276], ["Br", "2b", 0.25, 0.75, 0.6211]], "relaxed_in": "r²SCAN+rVV10", "before_relaxation": {"source": "a calculated one, made by putting other elements into a structure from the Materials Project or the Crystallography Open Database and relaxing it with the learned potential PET-OMat", "space_group": "Pmmn", "origin_choice": 2, "cell": {"a": 4.244, "b": 6.126, "c": 9.109}, "sites": [["Y", "2a", 0.25, 0.25, 0.1331], ["Te", "2b", 0.25, 0.75, 0.1141], ["Br", "2b", 0.25, 0.75, 0.6614]]}}, "values": {"formation_energy_eV_per_atom": -1.866, "energy_above_hull_meV_per_atom": 17, "cohesive_energy_eV_per_atom": 4.64, "band_gap_eV": 1.59, "gap_is_direct": false, "least_direct_gap_eV": 1.73, "density_g_per_cm3": 4.74, "volume_Å3_per_atom": 34.65, "magnetic_order": "none", "formation_energy_with_spin_orbit_eV_per_atom": -1.859, "band_gap_with_spin_orbit_eV": 1.48, "least_direct_gap_with_spin_orbit_eV": 1.6, "dimensions_of_bonding": 2, "is_polar": false, "nearest_neighbours_Å": {"Y–Br": 2.81, "Y–Te": 3.04}, "neighbours": {"Y": "2 Br at 2.81 Å and 4 Te (2 at 3.04 and 2 at 3.08 Å) [YBr₂Te₄ octahedron, angles 86 to 97°]", "Te": "4 Y (2 at 3.04 and 2 at 3.08 Å)", "Br": "2 Y at 2.81 Å (97° apart)"}, "lowest_mixture_of_other_formulas": [{"formula": "Y2Te3", "space_group": "Fddd", "share_of_atoms": 0.556, "formation_energy_eV_per_atom": -1.685, "structure_is_from": "the Materials Project"}, {"formula": "YBr3", "space_group": "C2/m", "share_of_atoms": 0.444, "formation_energy_eV_per_atom": -2.13, "structure_is_from": "the Materials Project"}], "energy_above_that_mixture_meV_per_atom": 17}, "notes_on_the_results": {"notes": ["DFT reaches this structure both by itself and after a learned potential has taken the relaxation's first steps. No distortion of lower symmetry was looked for, except any that an order of spins or orbitals brings, so the crystal may be unstable against one.", "Through its 4 Te and 2 Br, Y shares edges with 6 Y, and corners with 2 Y (Y–Te–Y 173°).", "The strongest bonds, judged by their lengths, form layers, and the shortest contact between those is Te–Br at 4.01 Å.", "The relaxed crystal is itself among the listed phases, one from Alexandria.", "No moments survive from a start with parallel spins.", "The band gap is indirect, from the zone-boundary point k = (0, 0, 0.5) to the zone-boundary point k = (0.5, 0, 0). The least direct gap lies at Γ. Here k is in the reciprocal axes of the conventional cell."]}, "run_times": {"relaxation_and_ground_state": ["r²SCAN+rVV10 single point, 3 runs (6 atoms): from 5 s (54 k-points, spin-polarised) to 6 s (36 k-points) on 4 vCPUs, summing to 16 s.", "r²SCAN+rVV10 relaxation, 4 runs (6 atoms): from 5 s (36 k-points, 4 steps) to 17 s (200 k-points, 5 steps) on 4 vCPUs, summing to 43 s.", "r²SCAN+rVV10 single point with band energies, 3 runs (6 atoms, 54 k-points): from 5 s (bands at 8 k-points) to 14 s (bands at 80 k-points) on 4 vCPUs (Intel Xeon), summing to 25 s.", "r²SCAN+rVV10+SOC single point with band energies (6 atoms, 36 k-points, bands at 13 k-points): 7 s on 4 vCPUs (Intel Xeon 6975P-C).", "r²SCAN+rVV10+SOC single point with band energies (6 atoms, 36 k-points, with a search for the band edges over many further k-points): 5 s on one H100 GPU.", "Together these used 6.1 vCPU-minutes and 5 s of an H100."]}}